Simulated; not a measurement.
{"formula": "RbPbBi", "space_group": "Imm2", "property": "Bader charges", "method": {"name": "r²SCAN+rVV10, with Bader's analysis of the density", "program": "our DFT code", "known_error": "In our tests on over 100 crystals, our DFT code's and VASP's mean charges of an element differed by 0.01 e in the median, and by about 0.3 e at most, in perchlorates, where our DFT code's match a calculation with all the electrons."}, "notes": ["A Bader charge is not an oxidation state: in a salt it's usually smaller, and in an alloy it also counts how the atoms share the space.", "Our own script averages the atoms' charges, and gives any maximum of the density on a bond between two like atoms of a non-metal or metalloid to those atoms.", "Electrons between the atoms, as in an electride, count as an atom's unless the density has a maximum there.", "The values leave out spin–orbit coupling."], "structure": {"cell": {"a": 6.848, "b": 6.668, "c": 9.793}, "sites": [["Rb", "2a", 0, 0, 0], ["Rb", "2b", 0, 0.5, 0.2478], ["Pb", "4d", 0, 0.2405, 0.6121], ["Bi", "4c", 0.238, 0, 0.3871]], "relaxed_in": "r²SCAN+rVV10", "starting_structure": "a calculated one, made by putting other elements into a structure from the Materials Project or the Crystallography Open Database and relaxing it with the learned potential PET-OMat"}, "values": {"mean_charges_e": {"Rb": 0.72, "Pb": -0.15, "Bi": -0.57}, "mean_basin_volumes_Å3": {"Rb": 29.8, "Pb": 38.4, "Bi": 43.6}}, "ground_state": {"method": "r²SCAN+rVV10", "program": "our DFT code", "energy_above_hull_meV_per_atom": 0, "magnetic_order": "none"}, "run_times": {"this_property": ["Our DFT code, r²SCAN+rVV10 single point with Bader charges (6 atoms, 384 k-points): 48 s on 4 vCPUs (Intel Xeon)."]}}